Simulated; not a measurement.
{"material": "amorphous Ti₃₃Pb₂₈Nb₂₀Si₁₉ oxide", "nominal_atomic_percent": {"Nb": 7.09, "O": 64.54, "Pb": 9.93, "Si": 6.74, "Ti": 11.7}, "how_its_cells_were_made": "The learned potential PET-MAD-S 1.6 cooled 6 melts of about 100 atoms (starting temperature 3500 to 4100 K) at 77 to 90 K/ps, with its pressure corrected to DFT's, to 45% of their starting temperature, and then to 300 K in a few ps. VASP, in r²SCAN+rVV10 without spin, then relaxed each glass's atoms and volume at 0 K. Springs kept the hot anions from pairing. So fast a quench leaves more disorder than a real glass has, and the composition may really crystallise or unmix.", "cell": "Number 6 of 6. One cell's values scatter about the glass's.", "atoms_in_the_cell": {"Nb": 6, "O": 63, "Pb": 10, "Si": 7, "Ti": 12}, "structure": {"method": "A learned potential's quench, last relaxed in r²SCAN+rVV10 by our DFT code.", "cubic_cell_side_angstrom": 11.755, "positions_angstrom": {"Nb": [[6.4, 2.04, 8.3], [5.89, 5.07, 8.63], [10.61, 9.38, 11.37], [0.15, 3.25, 9.15], [3.69, 7.86, 8.02], [4.71, 3.96, 0.25]], "O": [[11.16, 1.66, 0.36], [0.76, 8.57, 4.91], [5.67, 0.85, 9.45], [0.28, 2.88, 7.36], [10.43, 4.21, 9.71], [7.07, 2.84, 4.1], [10.87, 0.42, 7.18], [0.68, 5.74, 11.73], [3.15, 8.2, 6.36], [7.18, 6.65, 8.86], [2.33, 1.16, 7.35], [5.56, 8.36, 7.65], [5.43, 5.76, 1.46], [1.8, 8.26, 11.0], [0.92, 10.96, 5.73], [5.71, 5.17, 10.61], [11.07, 1.43, 3.06], [6.58, 7.78, 11.64], [3.36, 5.53, 11.56], [7.16, 0.83, 2.44], [7.66, 4.77, 2.32], [1.9, 7.18, 8.76], [1.18, 1.79, 10.13], [5.2, 10.08, 10.96], [10.07, 11.06, 10.03], [7.23, 3.66, 9.07], [3.03, 9.5, 8.99], [11.17, 8.41, 9.91], [11.16, 8.36, 0.96], [1.15, 1.79, 4.91], [4.11, 3.42, 5.27], [1.53, 4.53, 9.49], [2.86, 10.82, 0.23], [9.66, 8.18, 3.29], [6.25, 1.84, 6.41], [4.29, 7.64, 10.16], [4.28, 5.93, 8.08], [1.54, 9.53, 2.51], [9.14, 2.57, 1.71], [6.3, 2.95, 0.79], [9.49, 11.7, 1.6], [6.42, 4.72, 6.73], [0.01, 10.9, 0.35], [3.91, 2.7, 11.03], [8.48, 10.9, 7.22], [3.99, 8.2, 0.86], [7.81, 9.73, 4.93], [3.73, 3.65, 1.82], [7.55, 9.95, 2.12], [8.24, 1.42, 8.51], [5.62, 5.12, 3.99], [10.6, 1.62, 9.46], [1.73, 0.72, 2.46], [8.22, 8.28, 7.08], [8.8, 8.89, 11.51], [0.92, 10.9, 9.66], [1.2, 3.35, 2.85], [10.25, 9.57, 5.82], [0.43, 9.14, 7.51], [6.92, 7.25, 3.13], [7.38, 11.37, 0.02], [4.86, 3.34, 8.4], [7.35, 9.27, 9.34]], "Pb": [[1.45, 3.47, 0.53], [8.88, 2.8, 10.53], [0.04, 7.51, 2.91], [2.95, 0.29, 9.29], [2.68, 9.75, 4.61], [8.35, 6.6, 11.03], [5.13, 0.54, 0.02], [7.74, 0.81, 4.98], [2.88, 3.74, 7.28], [3.08, 4.7, 3.62]], "Si": [[7.05, 8.16, 8.19], [10.26, 1.39, 1.67], [7.88, 11.42, 1.58], [0.09, 9.56, 6.0], [0.89, 1.84, 3.32], [8.71, 9.61, 6.29], [6.44, 5.77, 2.75]], "Ti": [[11.65, 0.43, 10.55], [0.77, 1.02, 6.5], [7.45, 2.92, 2.26], [3.42, 9.15, 11.15], [5.87, 3.76, 5.3], [4.88, 6.91, 11.73], [1.52, 10.91, 1.45], [9.59, 0.16, 8.41], [6.94, 9.57, 11.07], [1.09, 8.91, 9.16], [8.03, 8.68, 3.38], [1.87, 6.22, 10.61]]}}, "density": {"method": "The volume that VASP's r²SCAN+rVV10 gave after the learned potential's quench.", "known_error": "It was 4% from the measured density (root mean square) in 45 oxide glasses and dense films.", "caution": "Some of these results are doubtful; see the notes after them.", "g_per_cm3": 4.51, "notes_on_the_results": {"caution": ["In this cell, 7.9% of the volume lies over 2.2 Å from any atom, where another cell of this glass has 1%. Such holes can put the density, the conductivity and the dielectric constants far under a dense film's."]}}, "thermal_conductivity": {"method": "Calculated by the harmonic theory of Allen and Feldman, in r²SCAN+rVV10 without spin, by our plane-wave PAW DFT code. That relaxed the cell's atoms again at its volume, to 0.003 eV/Å, and found its force constants by perturbation theory, at 500 eV and Γ. They were interpolated to 4×4×4 wavevectors, with the long-ranged forces of the Born charges. A mode's diffusivity sums its couplings to the others by the heat flux, and we gave that sum's delta function a Gaussian's standard deviation of 1.1 meV, which is four spacings of the lower half of the modes. The modes have Bose–Einstein statistics, and the structure is frozen at every temperature. Anharmonicity, the long free paths of sound waves, any electrons' heat and a film's interfaces are left out.", "known_error": "It usually reads low, and it failed its check on films. For about 55 bulk oxide glasses at room temperature, it gave a median 0.8 of the measured value, and 0.65 to 1.1 for eight in ten. About a quarter of those were measured as diffusivities, which we multiplied by our own heat capacities. For 19 oxide and nitride films the median was 0.8 too, but that range was 0.5 to 1.6, and it predicted the changes between one laboratory's films no better than assuming none. In–Zn and In–Ga–Zn oxides read 0.45 to 0.75, and no oxide of Hf or Zr could be checked. Other temperatures are nearly unchecked, and the cold values can be much lower still, as Si₃N₄'s was at 100 K.", "at_300_k_w_per_m_k": 0.584, "along_x_y_and_z_at_300_k_w_per_m_k": [0.57, 0.558, 0.622], "by_temperature_w_per_m_k": {"100 K": 0.299, "150 K": 0.407, "200 K": 0.485, "250 K": 0.542, "300 K": 0.584, "400 K": 0.638, "500 K": 0.67, "600 K": 0.69}}, "dielectric_response": {"method": "Perturbation theory in r²SCAN+rVV10 by our DFT code, on a shifted 2×2×2 mesh, with the ions' part from the harmonic modes at Γ. One soft mode can dominate that part in a cell.", "known_error": "These weren't themselves checked against measurements. In 356 oxide cells both constants were a median 2% above those of a method in VASP, whose static constant erred by about 25% against measured oxides. That one was 1.6 to 1.8 times too high for five of nine films with much La or Zr, and only 0.4 to 0.6 of the four highest measured constants, those of Nb₂O₅, SrTa₂O₆, LaLuO₃ and a bismuth borate.", "electronic_dielectric_constant": 3.79, "static_dielectric_constant": 17.6, "mean_born_charges_e": {"Nb": 5.63, "O": -2.3, "Pb": 3.04, "Si": 3.74, "Ti": 4.53}}, "run_times": ["r²SCAN+rVV10 relaxation, perturbation theory with a field and Allen–Feldman sums in our DFT code (98 atoms): 789 s on 16 vCPUs (AMD EPYC)."]}